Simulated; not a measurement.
{"material": "amorphous Ge₃₄As₂₉Se₃₇", "family": "selector and phase-change alloys", "design": {"base": "Ge", "second": "Se", "second_percent": 37, "third": "As", "third_percent": 29, "fourth": null, "fourth_percent": 0}, "nominal_atomic_percent": {"As": 29.0, "Ge": 34.0, "Se": 37.0}, "method": "One cell of this glass, which learned potentials quenched from the melt and DFT then relaxed. One cell's values scatter about the glass's. The melts were cooled under a load, which was chosen to bring six trial glasses near their measured densities. So fast a quench leaves more disorder than a real glass has, and the composition may really crystallise or unmix. VASP then calculated the cells in r²SCAN+rVV10 at one k-point, without spin. A cell counts as relaxed if no force is over 0.15 eV/Å. A learned potential proposes how the ions follow a strain or a field, and directions in which it slides are pinned. That can leave one cell's modulus a fifth too high. The moduli are Voigt's averages, an upper bound. Neighbours are counted within 0.4 Å of the sum of their covalent radii but not across four-membered rings, and their means are over the atoms. The mean bond length averages each kind of bond's median. The formation energy is from the elements' crystals and molecules, whose runs had their own cutoff and k-meshes, with no correction. The electrons' responses are plain r²SCAN's. The spectrum is of independent electrons on a finer mesh, with the empty bands raised by HSE06's shift. Tauc's line is fitted where α is 100,000 to 400,000 per cm. The index is at 1550 nm, from that spectrum alone. The index leaves out the defects' absorption, below the Tauc gap or under 0.25 eV in r²SCAN. A nearly gapless cell's index can be a fifth from the others'.", "check_against_measurements": {"summary": "Against measurements on chalcogenide films and glasses, this method's mean error, and its root-mean-square error in a change, were: density 3% low and 4% (32 cases, and 1 with no value); Young's modulus 14% low and 20% (32 cases); index 7% high and 11% (18 cases); dielectric constant κ 4% high and 24% (8 cases, and 2 with no value); Tauc gap 22% low and 29% (27 cases). Over amorphous materials of all sorts, they were 1% high and 2% for 50 bond lengths, and 1% high and 13% for 53 coordination numbers. Between like materials the Tauc gap did no better than predicting no change. There were too few cases to judge dielectric constant κ. No formation energy or thermal conductivity was compared.", "properties": {"density": {"bar": "met", "least_change_taken_as_resolved": "10%"}, "Young's modulus": {"bar": "missed, with an error in a change of 20%, against a bar of 13% and 44% for predicting no change", "least_change_taken_as_resolved": "22%"}, "refractive index": {"bar": "missed, with an error in a change of 11%, against a bar of 3.5% and 22% for predicting no change", "least_change_taken_as_resolved": "13%"}, "mean bond length": {"bar": "missed, with an error in a change of 2.7% among films, against a bar of 2% and 22% for predicting no change", "least_change_taken_as_resolved": "4%"}, "mean coordination number": {"bar": "missed, with an error in a change of 13% (15% among films), against a bar of 10% and 69% for predicting no change", "least_change_taken_as_resolved": "17%"}}, "failed": {"Tauc gap, between like materials": "an error in a change of 29%, against a bar of 9% and 24% for predicting no change"}}, "atoms_in_the_cell": {"As": 28, "Ge": 33, "Se": 36}, "density_g_per_cm3": 4.815, "youngs_modulus_gpa": 34.312, "mean_coordination": 2.969, "mean_bond_length_angstrom": 2.457, "formation_energy_ev_per_atom": -0.045, "static_dielectric_constant": 19.053, "refractive_index": 3.93, "tauc_gap_ev": 0.821, "bulk_modulus_gpa": 21.893, "shear_modulus_gpa": 13.849, "electronic_dielectric_constant": 12.876, "hse06_gap_between_levels_at_gamma_ev": 0.643, "failures": [], "structure_from_the_learned_potential": {"cubic_cell_side_angstrom": 13.615, "positions_angstrom": {"As": [[5.706, 5.301, 3.775], [4.624, 8.074, 12.354], [6.815, 9.156, 1.774], [13.498, 3.583, 8.826], [5.604, 12.722, 3.884], [1.188, 1.382, 3.813], [5.966, 1.494, 9.074], [0.161, 4.191, 5.219], [11.476, 10.555, 10.002], [8.597, 3.024, 3.491], [2.981, 5.794, 9.839], [13.002, 7.357, 7.709], [6.567, 3.237, 4.923], [3.224, 8.27, 6.631], [11.692, 12.315, 2.118], [6.155, 10.339, 4.242], [1.7, 13.153, 1.338], [1.394, 1.936, 1.432], [7.63, 13.052, 2.511], [5.125, 1.246, 12.504], [12.179, 6.978, 0.991], [11.901, 2.858, 6.081], [2.718, 4.19, 11.641], [10.74, 10.087, 2.583], [11.181, 13.214, 4.352], [3.407, 4.755, 4.583], [7.862, 4.187, 6.832], [11.114, 9.101, 0.287]], "Ge": [[8.311, 9.303, 9.635], [5.458, 12.67, 8.976], [4.148, 9.963, 10.797], [6.805, 9.24, 12.78], [2.269, 6.489, 3.275], [12.415, 1.633, 3.976], [5.128, 3.684, 12.105], [8.601, 10.872, 1.693], [0.626, 11.166, 2.744], [2.923, 10.901, 12.775], [7.794, 5.943, 0.234], [0.806, 7.291, 0.008], [4.407, 5.929, 6.64], [1.25, 7.062, 11.064], [2.528, 1.114, 8.289], [0.329, 11.534, 6.935], [1.117, 9.141, 7.69], [10.144, 13.452, 0.487], [12.757, 2.193, 0.424], [12.697, 6.38, 5.426], [4.608, 9.422, 8.311], [3.836, 9.575, 4.527], [11.344, 9.181, 7.902], [8.992, 0.656, 4.17], [11.277, 5.554, 12.812], [1.317, 9.661, 0.685], [10.686, 13.239, 7.781], [9.877, 4.102, 5.346], [5.197, 6.596, 10.535], [8.094, 1.916, 7.77], [13.087, 5.909, 9.749], [4.15, 13.065, 1.895], [8.139, 1.449, 0.849]], "Se": [[6.275, 7.722, 8.705], [10.434, 6.359, 4.726], [4.446, 2.077, 7.295], [6.251, 11.336, 10.8], [9.388, 4.23, 13.508], [13.003, 3.964, 12.429], [0.409, 7.864, 4.08], [5.576, 5.04, 0.462], [1.878, 5.46, 1.148], [3.062, 12.638, 9.275], [3.664, 8.268, 2.547], [7.441, 0.909, 12.163], [1.26, 9.274, 10.142], [9.096, 11.541, 13.071], [4.912, 1.659, 1.26], [4.962, 11.464, 0.365], [10.914, 6.353, 10.586], [12.89, 12.311, 9.173], [1.829, 12.977, 12.531], [1.433, 4.518, 7.233], [0.659, 0.915, 7.002], [9.226, 8.26, 7.608], [11.853, 10.496, 6.026], [10.0, 1.704, 9.102], [8.254, 7.233, 2.239], [5.894, 11.101, 7.167], [6.259, 6.994, 5.36], [11.464, 3.016, 2.253], [11.729, 0.655, 12.54], [6.493, 4.587, 10.403], [12.94, 10.479, 13.14], [9.46, 11.751, 9.465], [2.433, 11.481, 4.487], [1.607, 2.424, 10.26], [8.03, 0.011, 6.271], [8.26, 7.416, 12.083]]}}, "structure_relaxed_by_dft": {"cubic_cell_side_angstrom": 13.627, "positions_angstrom": {"As": [[5.728, 5.3, 3.746], [4.594, 8.09, 12.304], [6.843, 9.138, 1.814], [13.503, 3.672, 8.885], [5.614, 12.651, 3.861], [1.165, 1.522, 3.807], [5.926, 1.499, 9.023], [0.185, 4.124, 5.223], [11.357, 10.606, 10.034], [8.604, 3.048, 3.48], [2.906, 5.839, 9.918], [13.029, 7.335, 7.754], [6.56, 3.199, 4.914], [3.313, 8.165, 6.636], [11.704, 12.323, 2.079], [6.22, 10.203, 4.171], [1.668, 13.172, 1.311], [1.4, 1.977, 1.428], [7.613, 13.056, 2.465], [5.21, 1.237, 12.456], [12.072, 6.987, 0.976], [11.897, 2.841, 6.113], [2.685, 4.203, 11.681], [10.761, 10.083, 2.55], [11.175, 13.189, 4.311], [3.472, 4.779, 4.662], [7.845, 4.181, 6.81], [11.074, 9.124, 0.211]], "Ge": [[8.387, 9.261, 9.551], [5.436, 12.698, 8.982], [4.113, 9.992, 10.768], [6.778, 9.31, 12.734], [2.28, 6.443, 3.315], [12.388, 1.62, 3.967], [5.103, 3.68, 12.106], [8.622, 10.879, 1.695], [0.671, 11.209, 2.843], [2.861, 10.853, 12.78], [7.736, 5.924, 0.247], [0.751, 7.303, 0.118], [4.621, 5.936, 6.694], [1.209, 7.143, 11.21], [2.477, 1.107, 8.229], [0.523, 11.646, 7.189], [1.175, 9.091, 7.693], [10.142, 13.505, 0.477], [12.762, 2.226, 0.416], [12.724, 6.318, 5.455], [4.683, 9.407, 8.298], [3.873, 9.502, 4.55], [11.433, 9.25, 7.905], [8.993, 0.651, 4.126], [11.196, 5.563, 12.805], [1.256, 9.709, 0.762], [10.797, 13.335, 7.787], [9.897, 4.114, 5.334], [5.177, 6.593, 10.519], [8.113, 1.926, 7.753], [13.108, 5.969, 9.845], [4.121, 13.066, 1.892], [8.129, 1.489, 0.838]], "Se": [[6.354, 7.689, 8.704], [10.473, 6.367, 4.686], [4.432, 1.994, 7.189], [6.138, 11.518, 10.897], [9.308, 4.198, 13.412], [12.976, 4.013, 12.434], [0.464, 7.829, 4.164], [5.493, 5.066, 0.459], [1.784, 5.399, 1.223], [3.035, 12.691, 9.306], [3.647, 8.227, 2.543], [7.558, 1.064, 12.095], [1.29, 9.306, 10.174], [9.061, 11.596, 13.073], [4.977, 1.628, 1.219], [4.823, 11.292, 0.52], [10.856, 6.297, 10.538], [12.816, 12.389, 9.334], [1.937, 13.013, 12.542], [1.466, 4.47, 7.256], [0.577, 0.844, 6.952], [9.293, 8.309, 7.517], [12.134, 10.557, 6.057], [9.987, 1.743, 9.144], [8.27, 7.177, 2.263], [5.875, 11.148, 7.167], [6.415, 6.994, 5.3], [11.442, 2.996, 2.232], [11.796, 0.657, 12.541], [6.501, 4.608, 10.439], [12.93, 10.435, 13.086], [9.374, 11.761, 9.258], [2.477, 11.417, 4.58], [1.558, 2.411, 10.262], [8.067, 0.029, 6.262], [8.258, 7.456, 12.175]]}}, "run_times": ["melt and quench on a learned NEP in LAMMPS, and an anneal on PET-MAD-S 1.6, 6 runs (97 to 103 atoms): 898 to 1,317 s each on 4 vCPUs (AMD EPYC, Intel Xeon).", "r²SCAN+rVV10 relaxation in VASP, 6 runs (97 to 103 atoms): 336 to 1,384 s each on 16 vCPUs (AMD EPYC, Intel Xeon).", "r²SCAN response to a field in VASP, 4 runs (97 to 103 atoms): 1,528 to 2,965 s each on 16 vCPUs (AMD EPYC, Intel Xeon).", "r²SCAN+rVV10 force constants in VASP, 4 runs (97 to 103 atoms): 422 to 604 s each on 16 vCPUs (AMD EPYC).", "r²SCAN+rVV10 elastic constants in VASP, 6 runs (97 to 103 atoms): 577 to 1,021 s each on 16 vCPUs (AMD EPYC, Intel Xeon).", "HSE06 levels in VASP, 4 runs (97 to 103 atoms): 107 to 213 s each on 16 vCPUs (AMD EPYC, Intel Xeon).", "r²SCAN optical spectrum in VASP, 4 runs (97 to 103 atoms): 375 to 572 s each on 16 vCPUs (AMD EPYC)."]}